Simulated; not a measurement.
{"formula": "YFeRuSi2", "space_group": "I-4m2", "property": "magnetic ordering temperature, exchange couplings and magnons", "method": {"name": "r²SCAN linear response, with a classical Monte Carlo", "program": "The DFT code and UppASD 6.0.2"}, "notes": ["These values belong to the calculated collinear order, which may well not be the real one, and another order would have others.", "The spins are turned slightly, with all the electrons free to relax, and the energy is mapped on E = −Σ J e·e over pairs of unit vectors, so a positive J favours parallel spins.", "The model leaves out anisotropy, which can hold a collinear order against a small gain.", "The Curie–Weiss temperature is much rougher than an ordering temperature, and can have the wrong sign where couplings compete.", "A coupling's neighbours are the number of such pairs that an atom of its first site has, on average.", "The remaining notes are on the crystal's structure and ground state.", "r²SCAN puts the magnetic metals Cr, Fe and Co too low in energy beside many of their compounds, so one that has been made can seem unstable, most of all where that element is among its competing phases.", "r²SCAN can give a metal moments that are too large, or that the real one lacks, and can choose the wrong order."], "caution": "Some of these results are doubtful; see the notes after them.", "structure": {"cell": {"a": 3.959, "c": 10.183}, "sites": [["Y", "2a", 0, 0, 0], ["Fe", "2c", 0, 0.5, 0.25], ["Ru", "2d", 0, 0.5, 0.75], ["Si", "4e", 0, 0, 0.3792]], "relaxed_in": "r²SCAN", "starting_structure": "a calculated one from the Alexandria database"}, "values": {"neel_temperature_K": null, "mean_field_temperature_K": null, "curie_weiss_temperature_K": -431, "model_keeps_the_order": false, "magnon_bandwidth_meV": null, "mean_spins_with_what_they_induce_μB": {"Fe": 2.46}, "chief_couplings": [{"pair": "Fe–Fe", "distance_Å": 3.96, "neighbours": 2, "spins": "opposed", "J_meV": -16.2}, {"pair": "Fe–Fe", "distance_Å": 3.96, "neighbours": 2, "spins": "parallel", "J_meV": -2.4}, {"pair": "Fe–Fe", "distance_Å": 5.6, "neighbours": 4, "spins": "opposed", "J_meV": -11.3}, {"pair": "Fe–Fe", "distance_Å": 5.81, "neighbours": 4, "spins": "parallel", "J_meV": -5.3}, {"pair": "Fe–Fe", "distance_Å": 5.81, "neighbours": 4, "spins": "opposed", "J_meV": -2.9}, {"pair": "Fe–Fe", "distance_Å": 7.92, "neighbours": 2, "spins": "parallel", "J_meV": -1.7}, {"pair": "Fe–Fe", "distance_Å": 7.92, "neighbours": 2, "spins": "parallel", "J_meV": -0.1}, {"pair": "Fe–Fe", "distance_Å": 8.07, "neighbours": 8, "spins": "half opposed", "J_meV": 1.2}, {"pair": "Fe–Fe", "distance_Å": 8.07, "neighbours": 4, "spins": "parallel", "J_meV": 0.2}, {"pair": "Fe–Fe", "distance_Å": 8.07, "neighbours": 4, "spins": "opposed", "J_meV": -0.1}, {"pair": "Fe–Fe", "distance_Å": 8.85, "neighbours": 4, "spins": "parallel", "J_meV": 0.6}, {"pair": "Fe–Fe", "distance_Å": 8.85, "neighbours": 4, "spins": "opposed", "J_meV": 0.1}, {"pair": "Fe–Fe", "distance_Å": 11.88, "neighbours": 2, "spins": "parallel", "J_meV": -0.8}, {"pair": "Fe–Fe", "distance_Å": 11.88, "neighbours": 2, "spins": "opposed", "J_meV": -0.3}]}, "ground_state": {"method": "r²SCAN", "program": "dft", "energy_above_hull_meV_per_atom": 27, "magnetic_order": "antiferromagnetic"}, "notes_on_the_results": {"notes": ["In this calculation it is a metal.", "All of one atom's couplings add up to: Fe +64.6 meV. In such a sum each counts as positive where it favours this order. The model fades them out between 12 and 24 Å, and each sum is of the faded ones, though the chief couplings are given whole. Pairs that the crystal's symmetry relates have different couplings in this order, which no Heisenberg model on a rigid lattice would give. One cause may be that the order strains the cell, so that the pairs' lengths differ from those listed by up to 0.04 Å. The couplings are therefore averaged, and then add up to: Fe +46.2 meV. In the model, parallel spins lie 79 meV per spin above this order, with the structure held.", "Cooled in UppASD, the model ends in a spiral or canted state, 0.55 meV per spin below this order. That gain is 2.3% of the cooled state's energy. In that state the Fe–Fe pairs at 5.81 Å that are parallel in this order have a mean cosine of −0.14, and the Fe–Fe pairs at 5.81 Å that are opposed in this order have a mean cosine of −0.07. That is for the averaged couplings. With those that were calculated, a small turn lowers this order's energy markedly, so a canted state or another order may lie lower.", "In a classical Monte Carlo (UppASD) the cooled state orders at 88 K, against 182 K in mean field. Since that state isn't the collinear order that was calculated, neither of its temperatures is given as a value. Couplings from small turns may not hold so far from the calculated order, so they suggest only that turning some spins would lower it. In one direction its order has next to no stiffness, since its layers or chains are hardly coupled or since couplings cancel, and a lone layer or chain of such spins never quite orders. So the Monte Carlo's figure is only an estimate: the temperature at which the order spreads across the finite sample that was simulated, or across one of its layers. Whether and where the real crystal orders would depend on its anisotropy and on quantum fluctuations, which are left out.", "The response is on a k-mesh of 675 points, with a smearing of 0.1 eV.", "A metal's distant couplings converge slowly. In our test on 142 metals of up to 16 atoms, by the force theorem, a k-mesh 1.5 times as fine, with the couplings faded out by 36 Å, changed the mean-field temperature by a median 1%. It changed those stiffnesses and magnon speeds that we would give as values by a median 3%, and one in ten by over 14%, and it reversed the order's stability against small turns in 9 of the metals.", "The remaining notes are on the crystal's structure and ground state.", "In its magnetic order, a distortion strains the crystal by up to 0.5% and shifts atoms by up to 0.02 Å, which is averaged out in the structure that is given."]}, "run_times": {"this_property": ["r²SCAN single point (10 atoms, 120 k-points, spin-polarised, light settings): 14 s on 4 vCPUs (AMD EPYC).", "r²SCAN single point with exchange couplings (10 atoms, 675 k-points, spin-polarised): 14 min on 16 vCPUs (Intel Xeon).", "UppASD, classical Heisenberg Monte Carlo temperature scan with the model's ground state (2 spins and 744 couplings per cell, supercells of some thousands of spins): 18 min on 2 vCPUs (Intel Xeon).", "Together these used 4.4 vCPU-hours."]}}